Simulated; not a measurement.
{"formula": "Zr5Pb3Sb", "space_group": "P6_3/mcm", "property": "Bader charges", "method": {"name": "r²SCAN, with Bader's analysis of the density", "program": "our DFT code", "known_error": "In our tests on over 100 crystals, our DFT code's and VASP's mean charges of an element differed by 0.01 e in the median, and by about 0.3 e at most, in perchlorates, where our DFT code's match a calculation with all the electrons."}, "notes": ["Sites are numbered by element in the order of the structure's list, and are given only where an element's atoms differ by 0.05 e or more.", "A Bader charge is not an oxidation state: in a salt it's usually smaller, and in an alloy it also counts how the atoms share the space.", "Our own script averages the atoms' charges, and gives any maximum of the density on a bond between two like atoms of a non-metal or metalloid to those atoms.", "Electrons between the atoms, as in an electride, count as an atom's unless the density has a maximum there.", "The values leave out spin–orbit coupling."], "values": {"mean_charges_e": {"Zr": 1.11, "Pb": -1.47, "Sb": -1.15}, "charges_of_unlike_sites_e": {"Zr1": 0.93, "Zr2": 1.23}, "mean_basin_volumes_Å3": {"Zr": 17.8, "Pb": 30.9, "Sb": 26.6}}, "structure": {"cell": {"a": 8.908, "c": 6.055}, "sites": [["Zr", "4d", "1/3", "2/3", 0], ["Zr", "6g", 0.2775, 0, 0.25], ["Pb", "6g", 0.6117, 0, 0.25], ["Sb", "2b", 0, 0, 0]], "relaxed_in": "r²SCAN", "starting_structure": "a calculated one from the Open Quantum Materials Database"}, "ground_state": {"method": "r²SCAN", "program": "our DFT code", "energy_above_hull_meV_per_atom": 0, "magnetic_order": "none"}, "run_times": {"this_property": ["Our DFT code, r²SCAN single point with Bader charges (18 atoms, 288 k-points): 13 s on 16 vCPUs (AMD EPYC)."]}}